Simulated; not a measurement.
{"formula": "Sr4Sn3VO12", "space_group": "Fmmm", "property": "electric field gradients and quadrupole couplings", "method": {"name": "r²SCAN+U (U = 1 eV on V)", "program": "dft", "known_error": "In our tests on 74 crystals, none a known magnet or with a U, 83 quadrupole couplings lay typically 10% from the measured ones, but small ones can be far off, and in four salts with nearly degenerate d orbitals Fe's Mössbauer splittings were mostly 1.6 to 3 times too large."}, "notes": ["The gradients are for atoms at rest. Vzz is the tensor's principal value of largest size. A coupling is the size of eQVzz/h, for the isotope's tabulated quadrupole moment Q (Stone, IAEA, INDC(NDS)-0833, 2021). A site's number counts its element's sites in the structure's order.", "Spin–orbit coupling is left out, which can move the gradients at and beside Sn. In our tests it moved some heavy elements' by next to nothing, and Bi's in Bi₂Se₃ by over half.", "The gradients are those of the magnetic state, whose order, uneven filling of the orbitals or slight distortion can give a site a gradient or an asymmetry that the structure's symmetry forbids. Where it makes a site's atoms differ, the largest is given. An NQR line leaves out the hyperfine field of that order, which would split it.", "The remaining notes are on the crystal's structure and ground state.", "r²SCAN+U can choose the wrong magnetic order, or give one to a crystal that really has none.", "A U can give moments to a compound with one d electron that really has none, as it does the metal SrVO₃, and VO₂, whose ions really pair.", "With a U, an order of the d orbitals can distort a crystal far more than it really does."], "caution": "The crystal's structure or ground state is in some doubt; see the notes after the results.", "structure": {"cell": {"a": 8.051, "b": 11.305, "c": 11.353}, "sites": [["Sr", "8d", 0.25, 0, 0.25], ["Sr", "8e", 0.25, 0.25, 0], ["Sn", "4a", 0, 0, 0], ["Sn", "8c", 0, 0.25, 0.25], ["V", "4b", 0, 0, 0.5], ["O", "8f", 0.25, 0.25, 0.25], ["O", "8g", 0.2548, 0, 0], ["O", "16m", 0, 0.1199, 0.3782], ["O", "16m", 0, 0.1257, 0.125]], "relaxed_in": "r²SCAN+U (U = 1 eV on V)", "starting_structure": "a calculated one from the Alexandria database"}, "values": {"sites": {"Sr1": {"Vzz_1e21_V_per_m2": -1.35, "asymmetry": 0.39, "isotope": "87Sr", "quadrupole_coupling_size_MHz": 9.93, "highest_NQR_line_MHz": 1.63}, "Sr2": {"Vzz_1e21_V_per_m2": -1.61, "asymmetry": 0.16, "isotope": "87Sr", "quadrupole_coupling_size_MHz": 11.8, "highest_NQR_line_MHz": 1.97}, "Sn1": {"Vzz_1e21_V_per_m2": 0.91, "asymmetry": 0.25}, "Sn2": {"Vzz_1e21_V_per_m2": 4.19, "asymmetry": 0.56}, "V": {"Vzz_1e21_V_per_m2": 10.3, "asymmetry": 0.22, "Vzz_axis": "along c", "isotope": "51V", "quadrupole_coupling_size_MHz": 12.9, "highest_NQR_line_MHz": 2.75}, "O1": {"Vzz_1e21_V_per_m2": 8.85, "asymmetry": 0.0, "isotope": "17O", "quadrupole_coupling_size_MHz": 5.48, "highest_NQR_line_MHz": 1.64}, "O2": {"Vzz_1e21_V_per_m2": 7.35, "asymmetry": 0.34, "isotope": "17O", "quadrupole_coupling_size_MHz": 4.55, "highest_NQR_line_MHz": 1.34}, "O3": {"Vzz_1e21_V_per_m2": 6.77, "asymmetry": 0.15, "isotope": "17O", "quadrupole_coupling_size_MHz": 4.19, "highest_NQR_line_MHz": 1.25}, "O4": {"Vzz_1e21_V_per_m2": 8.85, "asymmetry": 0.03, "isotope": "17O", "quadrupole_coupling_size_MHz": 5.48, "highest_NQR_line_MHz": 1.64}}}, "ground_state": {"method": "r²SCAN+U", "program": "dft", "energy_above_hull_meV_per_atom": 54, "magnetic_order": "ferromagnetic", "kind_of_order_is_decided_in_this_method": false}, "notes_on_the_results": {"notes": ["By Löwdin's projections, V's d orbitals hold 3.12 electrons, and dxy + dx²−y² − (dxz + dyz)/2 − dz² is +0.64, with z along the axis of Vzz. These counts move charge from anions to cations, so they compare only between sites with like neighbours, and to about 0.03 electron. A positive imbalance makes Vzz more positive, but uneven p orbitals, which aren't counted, often outweigh it.", "The remaining notes are on the crystal's structure and ground state.", "The crystal's structure is within 0.1 Å of space group Im-3m.", "The crystal's relaxation began in space group Im-3m with 20 atoms in the primitive cell, and didn't keep that symmetry.", "The magnetic order is undecided, since the lowest states are too close to rank with confidence.", "The gap depends on the order: in r²SCAN+U and on the same k-points, another state, with opposed spins and no net moment, has a gap that is 0.15 eV wider.", "The electrons with a U may settle in several states, and this is the lowest that a search found in this cell."]}, "run_times": {"this_property": ["r²SCAN+U single point with electric field gradients (20 atoms, 6×6×6 k-mesh, spin-polarised): 26 s on 16 vCPUs (AMD EPYC).", "r²SCAN+U single point (20 atoms, 6×6×6 k-mesh, spin-polarised): 31 s on 16 vCPUs (AMD EPYC).", "Together these used 15 vCPU-minutes."]}}